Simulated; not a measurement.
{"material": "amorphous SiO₂/largely crystalline HfO₂ with an oxide layer of Ga, at 10.9×10¹⁴ cations/cm²", "family": "thinner and thicker dipole layers between amorphous silica and largely crystalline hafnia", "design": {"dopant": "Ga", "codopant": null, "share": 50, "cations": 12}, "added_cations_1e14_per_cm2": {"Ga": 10.88}, "method": "Learned potentials made this structure. NEP89 quenched the two films, and PET-MAD relaxed them, and then, with every mass set to 25 u, melted the middle of the stack at 5000 K, held it at 3200 K for 4.5 ps, cooled it to 1400 K in 9 ps and then to 100 K, and relaxed it. r²SCAN at 500 eV (PAW, Γ point, dipole correction) then relaxed it for up to 12 steps, towards 0.12 eV/Å. Atoms tagged 0 stayed where the potentials put them, and those tagged 2 moved as one body. The undoped stacks' and crystalline oxides' values were calculated beforehand in the DFT code, with the same PAW files. A threshold shift is the vacuum step of a blank, which is the same stack with a layer of HfO₂, less this stack's. The blank's layer has as many cations as this one. What HSE06 adds to the blank is taken from a blank with eight. No cell was tested for whether bonds still join the silica to the hafnia.", "check_against_measurements": "At this dose the method failed its check. With La, Al and Y, mean shifts from the blank were 0.37 V off, where predicting no shift gives 0.29, though the three came out in the measured order. From the stack with no layer, which wasn't the check's zero, they were 0.20 V off. The measured values were interpolated or scaled from other doses, and the other elements and quantities are unchecked at this one. No measured shift was compared for Ga.", "limits": "There is no silicon channel, gate metal or fixed charge, and the layer was put at the interface by hand. The potentials have no explicit long-range electrostatics. PET-MAD's energies favour large dipoles more than r²SCAN's do, so it probably exaggerates differences between layers. The slab's free faces can set its gap. The melt's height is fixed by an assumed volume for each oxide, which the added thickness mostly repeats.", "note": "This is one small glass. Its step scatters from glass to glass by 0.6 to 1.2 V, depending on the layer, so only the mean of many is a prediction. A state's shares are as the DFT code divides it among the atoms, and another division would give other shares.", "zero_of_the_shifts": "The blank only adds HfO₂ to HfO₂, which should shift nothing, yet its vacuum step lies 0.41 ± 0.05 V from that of the stack with no layer, for an unknown cause. So the zero of these shifts is unsure by about that much, and those from the blank were mostly more negative than the measured ones.", "threshold_shift_of_all_cells_V": {"mean": 0.132, "standard_error": 0.076, "cells": 128, "mean_from_the_stack_with_no_layer": 0.542}, "r2SCAN": {"vacuum_step_hafnia_less_silica_eV": -2.601, "slab_gap_eV": 3.673, "highest_filled_state_shares": {"O": 0.95, "Si": 0.01, "Hf": 0.0, "Ga": 0.04}, "lowest_empty_state_shares": {"O": 0.54, "Si": 0.01, "Hf": 0.18, "Ga": 0.27}, "threshold_shift_V": 0.731, "largest_force_left_eV_per_angstrom": 0.326, "dopants": {"Ga": {"effective_coordination_number": 4.06, "oxygen_bond_angstrom": 1.867, "share_of_its_oxygens_on_Si": 0.35, "share_of_its_oxygens_on_Hf": 0.56}}, "Si_O_Si_bridges": 39, "oxygens_on_one_Si": 18, "O_O_bonds": 0}, "structure_from_the_learned_potentials": {"cell_angstrom": [10.5, 10.5, 29.0], "elements": "O Si Si O Si Si O O O O O O O O Si Si O Si O O Si O Si O O O O O O O O O Si Si Si Si O Si O O O O O O O O O Si Si Si O O Si O Si Si Si O O Si O Si O O O O O O O O Si O O O O Hf O Hf Hf O O Hf O O Hf O O O O O O O O O Hf O O O O Hf Hf O Hf Hf Hf O O Hf O Hf O O Hf Hf Hf O Hf O Hf Hf O Hf O O O O O O O O O O O O Hf O O Hf O O Hf Hf O O O Ga Ga O O Ga O O O Ga Ga Ga O Ga Ga O Ga O O O O O O O Ga Ga Ga O O O", "tags": "001111010100100111101010100001111000001110011111100001000101111000001001212112212111211222221112121212211222212222211212111111122121111222211212111111111111111111111111111111", "positions_angstrom": [[3.792, 8.636, 7.416], [7.759, 6.128, 5.683], [9.719, 1.008, 9.108], [7.907, 9.923, 11.901], [10.465, 8.739, 8.626], [1.021, 8.11, 11.398], [2.529, 9.743, 5.486], [4.065, 5.267, 9.64], [0.84, 8.974, 7.29], [9.645, 7.367, 8.669], [9.82, 1.981, 7.818], [0.315, 0.647, 5.798], [0.901, 8.755, 9.931], [5.934, 2.507, 5.392], [5.158, 8.145, 8.157], [8.304, 0.94, 11.671], [7.498, 6.837, 11.484], [3.179, 1.16, 8.856], [4.807, 2.976, 12.016], [5.305, 6.587, 7.775], [9.093, 10.07, 16.356], [7.894, 6.068, 7.294], [6.252, 2.994, 11.353], [7.062, 10.428, 5.346], [6.23, 2.773, 9.738], [6.581, 5.103, 5.234], [7.075, 1.338, 7.544], [5.059, 8.904, 5.109], [7.426, 7.683, 5.274], [5.042, 8.373, 9.752], [6.044, 0.226, 9.93], [8.509, 1.397, 10.103], [8.261, 5.376, 11.198], [0.003, 4.905, 5.821], [1.467, 10.311, 6.571], [2.9, 5.617, 5.616], [6.392, 8.9, 7.414], [5.436, 4.038, 5.7], [2.533, 4.513, 12.09], [4.721, 9.732, 12.098], [9.486, 5.278, 12.243], [0.161, 3.307, 5.668], [8.515, 2.015, 5.495], [6.962, 4.466, 11.556], [10.167, 8.023, 12.238], [0.519, 0.98, 10.113], [2.832, 2.466, 9.727], [6.755, 8.349, 15.185], [6.07, 1.437, 8.827], [7.073, 1.446, 5.926], [10.377, 5.223, 7.42], [4.625, 1.343, 8.124], [3.629, 8.592, 5.78], [8.743, 5.164, 9.663], [6.535, 8.962, 5.775], [9.963, 1.967, 6.198], [4.356, 5.309, 8.039], [10.316, 9.352, 15.579], [9.2, 5.596, 5.1], [0.485, 1.846, 11.5], [3.404, 10.422, 9.902], [4.8, 9.828, 10.502], [9.439, 9.985, 8.643], [1.372, 5.433, 5.148], [4.016, 4.548, 5.028], [2.956, 5.472, 7.241], [5.168, 4.098, 7.315], [2.117, 0.875, 7.645], [6.204, 5.344, 14.222], [3.246, 7.139, 5.208], [9.157, 5.873, 8.273], [7.164, 1.944, 12.191], [4.349, 7.47, 23.971], [2.468, 3.644, 18.308], [0.852, 10.284, 23.927], [8.079, 2.616, 17.637], [2.79, 10.377, 14.947], [0.851, 3.664, 22.437], [4.352, 8.916, 22.449], [4.292, 1.288, 20.279], [6.103, 5.079, 21.955], [2.538, 5.019, 19.825], [6.78, 1.597, 18.737], [8.525, 6.573, 19.153], [4.35, 3.663, 22.439], [1.045, 1.096, 19.942], [3.752, 0.854, 17.786], [6.103, 10.329, 21.965], [0.85, 5.029, 23.912], [7.849, 10.283, 23.926], [7.853, 5.03, 23.912], [2.601, 5.078, 21.956], [9.354, 1.55, 18.972], [4.415, 6.939, 12.392], [0.636, 2.526, 18.579], [7.848, 2.226, 23.967], [4.372, 5.552, 16.536], [7.848, 7.47, 23.97], [7.879, 4.024, 20.325], [6.1, 6.325, 23.542], [3.596, 8.903, 13.558], [4.349, 2.224, 23.97], [0.851, 8.917, 22.452], [1.676, 1.914, 14.743], [9.634, 5.131, 19.83], [2.602, 2.549, 22.154], [9.601, 7.803, 22.16], [7.851, 8.916, 22.45], [9.6, 10.329, 21.97], [6.29, 5.294, 16.128], [6.1, 7.802, 22.159], [2.6, 10.33, 21.967], [9.6, 6.324, 23.542], [9.599, 1.082, 23.551], [2.6, 6.325, 23.542], [3.157, 6.828, 19.217], [7.564, 8.121, 18.427], [0.851, 2.226, 23.966], [9.762, 10.294, 19.836], [6.1, 1.078, 23.548], [0.778, 8.98, 20.287], [2.78, 0.115, 19.861], [8.076, 3.999, 15.94], [8.9, 1.171, 16.431], [0.828, 3.804, 20.304], [9.844, 6.336, 15.157], [7.926, 9.336, 20.23], [9.6, 2.55, 22.156], [4.355, 10.282, 23.923], [5.981, 6.83, 19.142], [4.352, 5.029, 23.912], [4.388, 4.232, 20.262], [6.948, 7.235, 16.455], [4.252, 9.149, 20.285], [5.922, 0.284, 19.85], [9.602, 5.078, 21.954], [6.099, 2.55, 22.155], [7.85, 3.665, 22.437], [2.601, 7.804, 22.159], [1.311, 1.755, 16.817], [6.173, 4.925, 19.725], [2.601, 1.08, 23.549], [0.37, 3.379, 14.635], [0.851, 7.47, 23.971], [3.282, 2.787, 15.328], [3.144, 6.845, 16.303], [0.566, 7.624, 15.478], [1.55, 6.546, 11.115], [1.4, 7.033, 17.09], [3.217, 2.466, 17.104], [0.794, 6.254, 19.701], [6.497, 4.145, 17.906], [7.635, 9.555, 15.797], [8.423, 8.29, 12.325], [1.485, 7.779, 18.834], [0.722, 4.923, 11.747], [9.751, 1.269, 12.404], [3.105, 9.937, 16.73], [3.118, 2.865, 11.46], [7.392, 7.768, 13.797], [6.138, 6.483, 12.847], [2.021, 9.517, 18.229], [1.83, 1.783, 12.502], [9.697, 3.922, 18.153], [0.316, 3.345, 10.984], [2.361, 7.541, 14.747], [9.172, 9.416, 17.938], [5.234, 8.606, 14.78], [9.632, 4.577, 15.151], [3.41, 5.935, 11.204], [4.568, 7.998, 18.811], [3.998, 8.328, 17.064], [2.122, 8.861, 12.266], [5.984, 9.351, 18.428]]}, "structure_after_r2SCAN": {"cell_angstrom": [10.5, 10.5, 29.0], "elements": "O Si Si O Si Si O O O O O O O O Si Si O Si O O Si O Si O O O O O O O O O Si Si Si Si O Si O O O O O O O O O Si Si Si O O Si O Si Si Si O O Si O Si O O O O O O O O Si O O O O Hf O Hf Hf O O Hf O O Hf O O O O O O O O O Hf O O O O Hf Hf O Hf Hf Hf O O Hf O Hf O O Hf Hf Hf O Hf O Hf Hf O Hf O O O O O O O O O O O O Hf O O Hf O O Hf Hf O O O Ga Ga O O Ga O O O Ga Ga Ga O Ga Ga O Ga O O O O O O O Ga Ga Ga O O O", "tags": "001111010100100111101010100001111000001110011111100001000101111000001001212112212111211222221112121212211222212222211212111111122121111222211212111111111111111111111111111111", "positions_angstrom": [[3.792, 8.636, 7.416], [7.759, 6.128, 5.683], [9.74, 1.001, 9.081], [8.013, 10.054, 11.952], [10.44, 8.719, 8.598], [1.027, 8.068, 11.382], [2.529, 9.743, 5.486], [4.064, 5.257, 9.643], [0.84, 8.974, 7.29], [9.572, 7.387, 8.635], [9.82, 1.981, 7.818], [0.315, 0.647, 5.798], [0.875, 8.639, 9.894], [5.934, 2.507, 5.392], [5.158, 8.145, 8.157], [8.445, 1.054, 11.688], [7.606, 6.909, 11.32], [3.177, 1.184, 8.822], [4.912, 2.812, 11.962], [5.305, 6.587, 7.775], [9.214, 10.181, 15.976], [7.894, 6.068, 7.294], [6.338, 3.018, 11.303], [7.062, 10.428, 5.346], [6.3, 2.78, 9.696], [6.581, 5.103, 5.234], [7.075, 1.338, 7.544], [5.059, 8.904, 5.109], [7.426, 7.683, 5.274], [5.052, 8.394, 9.743], [6.103, 0.235, 9.878], [8.591, 1.451, 10.11], [8.271, 5.384, 11.164], [0.003, 4.905, 5.821], [1.467, 10.311, 6.571], [2.9, 5.617, 5.616], [6.392, 8.9, 7.414], [5.436, 4.038, 5.7], [2.718, 4.491, 12.1], [4.817, 9.845, 12.014], [9.375, 5.159, 12.36], [0.161, 3.307, 5.668], [8.515, 2.015, 5.495], [6.906, 4.556, 11.407], [10.208, 8.027, 12.294], [0.586, 0.987, 10.014], [2.836, 2.535, 9.616], [6.72, 8.454, 14.952], [6.076, 1.452, 8.798], [7.073, 1.446, 5.926], [10.377, 5.223, 7.42], [4.625, 1.343, 8.124], [3.629, 8.592, 5.78], [8.863, 5.15, 9.688], [6.535, 8.962, 5.775], [9.963, 1.967, 6.198], [4.356, 5.309, 8.039], [10.358, 9.456, 15.125], [9.2, 5.596, 5.1], [0.6, 1.905, 11.349], [3.421, 10.469, 9.882], [4.835, 9.876, 10.424], [9.429, 9.977, 8.66], [1.372, 5.433, 5.148], [4.016, 4.548, 5.028], [2.956, 5.472, 7.241], [5.168, 4.098, 7.315], [2.117, 0.875, 7.645], [6.174, 5.449, 13.853], [3.246, 7.139, 5.208], [9.157, 5.873, 8.273], [7.358, 2.12, 12.198], [4.431, 7.718, 23.523], [2.541, 3.856, 17.895], [0.933, 10.533, 23.478], [8.175, 2.775, 17.1], [2.772, 10.591, 14.623], [0.933, 3.913, 21.988], [4.433, 9.164, 22.001], [4.424, 1.501, 19.814], [6.185, 5.328, 21.506], [2.604, 5.243, 19.398], [6.889, 1.726, 18.195], [8.631, 6.833, 18.655], [4.432, 3.912, 21.99], [1.127, 1.334, 19.495], [3.737, 1.062, 17.376], [6.185, 10.578, 21.516], [0.932, 5.278, 23.463], [7.93, 10.532, 23.477], [7.935, 5.279, 23.463], [2.683, 5.327, 21.507], [9.448, 1.74, 18.447], [4.388, 7.093, 12.222], [0.689, 2.79, 18.166], [7.93, 2.474, 23.519], [4.357, 5.637, 16.223], [7.93, 7.719, 23.521], [7.956, 4.277, 19.907], [6.182, 6.574, 23.093], [3.596, 9.069, 13.352], [4.43, 2.472, 23.521], [0.933, 9.166, 22.003], [1.771, 2.181, 14.35], [9.686, 5.38, 19.359], [2.683, 2.798, 21.706], [9.683, 8.052, 21.711], [7.932, 9.166, 22.002], [9.681, 10.578, 21.521], [6.255, 5.355, 15.739], [6.182, 8.051, 21.71], [2.682, 10.579, 21.518], [9.682, 6.573, 23.093], [9.681, 1.331, 23.102], [2.682, 6.574, 23.093], [3.218, 7.042, 18.818], [7.646, 8.361, 17.917], [0.932, 2.475, 23.517], [9.862, 10.529, 19.387], [6.182, 1.327, 23.1], [0.85, 9.208, 19.879], [2.877, 0.366, 19.411], [8.11, 4.084, 15.397], [8.939, 1.259, 15.908], [0.889, 4.043, 19.861], [9.817, 6.466, 14.869], [7.98, 9.607, 19.764], [9.681, 2.799, 21.707], [4.436, 10.53, 23.475], [6.082, 7.042, 18.776], [4.433, 5.278, 23.463], [4.461, 4.463, 19.828], [6.839, 7.27, 16.129], [4.32, 9.375, 19.842], [6.04, 0.469, 19.374], [9.683, 5.327, 21.505], [6.18, 2.799, 21.706], [7.931, 3.914, 21.988], [2.683, 8.053, 21.711], [1.287, 2.097, 16.342], [6.244, 5.13, 19.288], [2.682, 1.329, 23.1], [0.582, 3.832, 13.882], [0.932, 7.719, 23.522], [3.406, 2.981, 14.923], [3.133, 6.945, 15.999], [0.574, 7.718, 15.079], [1.504, 6.476, 11.287], [1.388, 7.195, 16.742], [3.269, 2.69, 16.695], [0.87, 6.48, 19.342], [6.599, 4.28, 17.5], [7.738, 9.468, 15.724], [8.486, 8.374, 12.202], [1.522, 8.001, 18.44], [0.821, 4.756, 12.102], [9.924, 1.353, 12.36], [3.139, 10.096, 16.356], [3.273, 2.933, 11.298], [7.334, 7.884, 13.571], [6.117, 6.655, 12.546], [2.04, 9.734, 17.829], [1.979, 1.799, 12.279], [9.724, 4.131, 17.726], [0.402, 3.429, 10.934], [2.389, 7.619, 14.427], [9.376, 9.602, 17.561], [5.252, 8.897, 14.593], [9.486, 4.787, 14.36], [3.364, 5.969, 11.169], [4.65, 8.177, 18.412], [3.975, 8.461, 16.704], [2.134, 8.964, 12.077], [6.019, 9.528, 17.968]]}, "run_times": ["melt and quench of 2 cells with the learned potential PET-MAD, 64 runs (174 atoms): 2,351 to 6,699 s each on 4 vCPUs (AMD EPYC, Intel Xeon).", "r²SCAN relaxation, 128 runs (174 atoms): 99 to 1,350 s each on 16 vCPUs (AMD EPYC, Intel Xeon).", "HSE06 single point, 4 runs (174 atoms): 418 to 975 s each on 16 vCPUs (AMD EPYC, Intel Xeon)."]}